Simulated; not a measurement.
{"formula": "TiFeSi", "space_group": "Amm2", "property": "surface energy and work function", "of": {"face": "(0 1 0)", "termination": "Ti, with Si at 0.42 Å beneath it as cut"}, "method": {"name": "r²SCAN on a slab", "program": "dft", "known_error": "In our r²SCAN tests on four faces of Fe and Ni, work functions were 0.25 to 1.0 eV too low, and Fe's mean surface energy matched measurement; other magnets' are untested."}, "notes": ["The slab was started in the crystal's magnetic order, and no other was tried at the face.", "The surface stress is rough: in our test on one face of a metal, it went from 0.8 to 1.9 N/m with the mesh and the thickness.", "The moments are sizes, for each element's outermost atoms, however deep those lie. Each is within a sphere whose radius is about 0.4 of its atom's shortest bond, so a change in that bond at the face changes the value by that alone.", "The cut breaks 18.8 Ti–Fe (2.75 Å), 18.8 Ti–Si (2.56 Å), 18.8 Ti–Ti (3.35 to 3.38 Å) and 9.4 Fe–Si (2.44 Å) bonds per nm², for the two new faces together.", "The slab is bare and stoichiometric. A learned potential (PET-OMat) chose its cut and starting positions, from which r²SCAN relaxed it. A reconstruction may have been missed, and no other thickness was tried.", "The remaining notes are on the crystal's structure and ground state.", "A non-collinear magnetic order, of which none was calculated, may be lower.", "r²SCAN can give a metal moments that are too large, or that the real one lacks, and can choose the wrong order."], "structure": {"cell": {"a": 3.334, "b": 11.167, "c": 6.374}, "sites": [["Ti", "2a", 0, 0, 0], ["Ti", "4d", 0, 0.2038, 0.3875], ["Fe", "2b", 0.5, 0, 0.3347], ["Fe", "4e", 0.5, 0.1276, 0.7146], ["Si", "2a", 0, 0, 0.5903], ["Si", "4e", 0.5, 0.1663, 0.0894]], "relaxed_in": "r²SCAN", "starting_structure": "a measured one from the Crystallography Open Database", "slab": {"atoms": 36, "thickness_A": 11.2, "surface_cell": {"a": 6.37, "b": 6.67, "gamma": 90.0}}}, "values": {"surface_energy_J_per_m2": 2.74, "work_function_eV": 3.91, "tensile_surface_stress_averaged_over_directions_N_per_m": 2.2, "outer_atoms_move_out_from_slab_middle_A": {"Ti": -0.12}, "moment_within_spheres_of_topmost_atoms_μB": {"Fe": 2.49}, "their_moment_within_spheres_in_the_crystal_μB": {"Fe": 2.0}}, "ground_state": {"method": "r²SCAN", "program": "dft", "energy_above_hull_meV_per_atom": 0, "magnetic_order": "antiferromagnetic"}, "notes_on_the_results": {"notes": ["The remaining notes are on the crystal's structure and ground state.", "The crystal's structure is within 0.1 Å of space group P-62m.", "The crystal's relaxation began in space group Ima2 with 18 atoms in the primitive cell, and ended within 0.03 Å of the higher symmetry of space group Amm2."]}, "run_times": {"this_property": ["The learned potential PET-OMat, first guess at the structure, which DFT may not use (36 atoms): 16 s on 4 vCPUs (Intel Xeon).", "The learned potential PET-OMat, screening and relaxations of candidate slabs, 4 runs: from 55 s (at most 96 atoms, 1 face) to 2.2 min (at most 96 atoms, 5 faces) on 16 vCPUs, summing to 5.8 min.", "r²SCAN relaxation in a fixed cell, 3 runs (spin-polarised, cell with vacuum): from 76 s (36 atoms, 36 k-points, 5 steps) to 9.2 min (108 atoms, 16 k-points, 6 steps) on 16 vCPUs (AMD EPYC), summing to 16 min.", "r²SCAN single point, 6 runs (spin-polarised): from 2.0 min (36 atoms, 81 k-points, cell with vacuum) to 9.9 min (108 atoms, 30 k-points, cell with vacuum) on 16 vCPUs (AMD EPYC), summing to 25 min.", "Together these used 13 vCPU-hours.", "These runs were for 3 cuts of its faces together."]}}